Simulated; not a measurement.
{"formula": "Li2GeF6", "space_group": "P4_2/mnm", "property": "point defect", "of": {"defect": "Tm on Li's site"}, "method": {"name": "DD-RSH-CAM supercell at one k-point, with the atoms held where r²SCAN left them after a search in PBEsol, and corrected for its size, with the 4f electrons of Tm held in the core, as many as Tm³⁺ has", "program": "VASP 6.6.1, with our DFT code for the band gap and the permittivities, and pydefect 0.10.1 for the correction", "known_error": "This sort of defect wasn't checked systematically, but donors' levels deeper than 0.1 eV were 0.4 eV from measured ones on average, and anion vacancies' 0.2 eV; any level at which the 4f shell of Tm gains or loses an electron is missing, and so is any charge that needs one."}, "notes": ["Charges from +2 to −2 were calculated, in a supercell of 90 atoms whose images lie 9.9 Å apart. There, at one mean-value k-point, away from Γ, VASP relaxed 20 defect structures with PBEsol, and then, with r²SCAN, the best at each charge that the defect held. A relaxation stops, often at its first step in the second functional, once it is predicted to gain under 4 meV more in the first or 8 meV in the second, and that gain is counted. One that runs out of steps may have up to 50 meV left. The size correction (after Kumagai and Oba) uses a static permittivity of 5.6 to 6.3 by axis.", "The 4f electrons of Tm are held in the core, so any band edge, level or trapping that they would bring is left out.", "Only the nearest neighbours are listed, so longer bonds may be left out.", "The remaining notes are on the crystal's structure and ground state.", "The gap of a halide in r²SCAN is typically 25 to 35% too narrow, by our tests."], "caution": "Some of these results are doubtful; see the notes after them.", "values": {"host_band_gap_eV": 13.68, "stable_charges": [2, 0, -2], "transition_levels": [{"charges": "+2/0", "above_valence_band_eV": 9.14, "below_conduction_band_eV": 4.53}, {"charges": "0/-2", "above_valence_band_eV": 10.8, "below_conduction_band_eV": 2.87}]}, "structure": {"cell": {"a": 4.558, "c": 8.756}, "sites": [["Li", "4e", 0, 0, 0.3384], ["Ge", "2a", 0, 0, 0], ["F", "4f", 0.2805, 0.2805, 0], ["F", "8j", 0.3096, 0.3096, 0.3493]], "relaxed_in": "r²SCAN", "starting_structure": "a calculated one from the Materials Project"}, "ground_state": {"method": "r²SCAN", "program": "our DFT code", "energy_above_hull_meV_per_atom": 0, "magnetic_order": "none"}, "notes_on_the_results": {"notes": ["VASP then ran DD-RSH-CAM on five of the defect's structures and on the perfect cell, with the atoms held. Those are the states that were stable in r²SCAN or might become so, and the hybrid hasn't tested any other charge. The valence-band top is the perfect cell's highest level, moved by r²SCAN's step from its k-point to the true top, and the gap of 13.7 eV is DD-RSH-CAM's by our DFT code. DD-RSH-CAM's share of exact exchange falls from 100% at short range to 49% at long range, which is the inverse of the crystal's electronic permittivity, and is half way between at 0.3 Å.", "As the Fermi level rises through the gap, the defect's charge goes from +2 to 0, then −2. (+2/0) lies 9.14 eV above the valence-band top and 4.53 eV below the conduction-band bottom. It takes more than one electron at once (negative U), and there the charge +1 lies 0.71 eV higher. (0/−2) lies 10.80 eV above the valence-band top and 2.87 eV below the conduction-band bottom. It takes more than one electron at once (negative U), and there the charge −1 lies 0.56 eV higher.", "Counting from the valence-band top, the study from r²SCAN's energies, in HSE06's gap of 8.8 eV, has (+2/0) at 5.66 eV; (0/−2) at 7.13 eV. That puts (+2/0) 3.15 eV and (0/−2) 1.68 eV below HSE06's conduction-band bottom.", "At a charge of +2, it has 6 F at 2.11 to 2.18 Å, where Li had 6 F at 2.00 to 2.05 Å. At a charge of 0, it has 6 F at 2.00 to 2.30 Å, where Li had 6 F at 2.00 to 2.05 Å, and lies 0.4 Å off the site, and 2 F atoms have moved 0.7 Å off their sites. At a charge of −2, it has 7 F at 2.06 to 2.29 Å, where Li had 6 F at 2.00 to 2.05 Å (of which 1 F is now 2.70 Å away), and lies 0.7 Å off the site, and 2 F atoms have moved 0.8 to 1.0 Å off their sites.", "At a charge of 0, DD-RSH-CAM leaves a force of 1.4 eV/Å, net of any in the perfect cell, on an atom, so that state might gain up to some tenths of an eV by relaxing.", "In the study in r²SCAN, the last electron at a charge of −2 is bound hardly more deeply, if at all, than one that traps itself in the perfect crystal, which gains 1.80 eV with its self-interaction avoided. So it may belong or pass to the host, and that charge may not be stable. In our tests on seven alkali halides, DD-RSH-CAM's gap was within 0.45 eV of the measured one in five, and 0.8 and 1.3 eV too wide in the two fluorides. So this gap may be too wide, and levels may lie nearer one edge or both than is given."]}, "run_times": {"this_property": ["Our DFT code, r²SCAN DFPT permittivity and Born charges with their ground state (18 atoms, 75 k-points, further k-points of its own for the field's response): 9 s on 16 vCPUs (AMD EPYC).", "Our DFT code, RPA@r²SCAN dielectric matrix at one q-point with its ground state (18 atoms, 4 k-points, 759 empty bands, 150 eV screening cutoff): 22 s on 16 vCPUs (Intel Xeon).", "Our DFT code, DD-RSH-CAM single point (18 atoms, 32 k-points): 16 s on 16 vCPUs (Intel Xeon).", "Our DFT code, DD-RSH-CAM's screened stand-in single point with band energies (18 atoms, 32 k-points, bands at 1 k-point): 16 s on 16 vCPUs (AMD EPYC).", "Our DFT code, r²SCAN single point (18 atoms, 75 k-points): 6 s on 4 vCPUs (AMD EPYC).", "Our DFT code, HSE06 single point with band energies (18 atoms, 32 k-points, bands at 1 k-point): 19 s on 16 vCPUs (Intel Xeon).", "Our DFT code, r²SCAN single point with band energies (18 atoms, 128 k-points, bands at 4 k-points): 16 s on 4 vCPUs (Intel Xeon).", "Our DFT code, r²SCAN DFPT Γ-point phonons, permittivity and Born charges with their ground state (18 atoms, 75 k-points, further k-points of its own for the field's response): 36 s on 16 vCPUs (AMD EPYC).", "pydefect, finite-size charge corrections, 23 runs: 2 to 3 s each on 4 vCPUs, summing to 50 s.", "Its runs, timed or not, include those on the perfect crystal, and the semilocal search for the defect's structures."]}}